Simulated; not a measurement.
{"formula": "MgThN2", "space_group": "Pnma", "property": "relaxed structure and formation energy", "method": {"name": "r²SCAN", "program": "our DFT code", "known_error": "On compounds other than oxides and halides in our tests, it missed measured formation enthalpies by 0.06 eV per atom and volumes by 1.6% on average. Its competing phases and elements may have used any of our builds. Put on one zero, their energies agreed within 0.13 meV per atom in nine of ten, but about one magnetic run in fifty ended in another state."}, "notes": ["A learned potential took the relaxation's first steps, and DFT finished it. No distortion of lower symmetry was looked for, except any that an order of spins or orbitals brings, so the crystal may be unstable against one.", "The values with spin–orbit coupling rest on a further run, with no atom moved. All the others leave it out. In our tests on ThN and ThTe, the coupling raised the formation energy by 0.01 eV per atom in our DFT code, but by 0.06 and 0.03 in VASP.", "The hull is built from a list of measured and predicted phases of these elements, in the same method. Most of those were relaxed by a learned potential and then loosely by DFT, which in a few left the potential's cell as it was.", "In our tests the cohesive energies of Th to Cm missed by up to 1 eV per atom.", "A label such as N1 counts that element's sites, in the structure's order.", "The formation energy is relative to hcp Mg, fcc Th and N₂ molecules.", "Our list of phases has no other structure of this formula, so none was compared.", "Thorium has no stable isotope, so this crystal is radioactive."], "structure": {"cell": {"a": 5.778, "b": 3.419, "c": 11.246}, "sites": [["Mg", "4c", 0.102, 0.25, 0.1012], ["Th", "4c", 0.398, 0.25, 0.8562], ["N", "4c", 0.2471, 0.25, 0.511], ["N", "4c", 0.3665, 0.25, 0.2497]], "relaxed_in": "r²SCAN", "before_relaxation": {"source": "a guess, made by putting other elements into another crystal's structure, and relaxing or resizing it with learned potentials", "space_group": "Pnma", "cell": {"a": 5.734, "b": 3.415, "c": 11.186}, "sites": [["Mg", "4c", 0.095, 0.25, 0.0996], ["Th", "4c", 0.4058, 0.25, 0.8554], ["N", "4c", 0.2508, 0.25, 0.5084], ["N", "4c", 0.3645, 0.25, 0.2469]]}}, "values": {"formation_energy_eV_per_atom": -1.46, "energy_above_hull_meV_per_atom": 0, "cohesive_energy_eV_per_atom": 5.77, "band_gap_eV": 0.76, "gap_is_direct": false, "least_direct_gap_eV": 0.86, "density_g_per_cm3": 8.5, "volume_Å3_per_atom": 13.89, "magnetic_order": "none", "formation_energy_with_spin_orbit_eV_per_atom": -1.461, "band_gap_with_spin_orbit_eV": 0.73, "least_direct_gap_with_spin_orbit_eV": 0.84, "dimensions_of_bonding": 3, "is_polar": false, "nearest_neighbours_Å": {"Mg–N": 2.16, "Th–N": 2.49}, "neighbours": {"Mg": "5 N at 2.16 to 2.41 Å [distorted MgN₅ trigonal bipyramid]", "Th": "7 N at 2.49 to 2.59 Å, 7 Mg (1 at 3.24, 2 at 3.34 and 4 at 3.39 Å) and 6 Th (2 at 3.42, 2 at 3.75 and 2 at 3.84 Å)", "N1": "3 Mg (2 at 2.17 and 1 at 2.41 Å) and 3 Th (1 at 2.51 and 2 at 2.58 Å)", "N2": "2 Mg at 2.16 and 2.26 Å and 4 Th (2 at 2.49 and 2 at 2.59 Å)"}, "shortest_distances_of_other_pairs_Å": {"Mg–Mg": 3.08}, "lowest_mixture_of_other_formulas": [{"formula": "Th3N4", "space_group": "R-3m", "share_of_atoms": 0.583, "formation_energy_eV_per_atom": -1.84, "structure_is_from": "the Materials Project"}, {"formula": "Mg3N2", "space_group": "Ia-3", "share_of_atoms": 0.417, "formation_energy_eV_per_atom": -0.922, "structure_is_from": "the Materials Project"}], "energy_above_that_mixture_meV_per_atom": -3}, "notes_on_the_results": {"notes": ["Through its 5 N, Mg shares edges with 2 Mg and 7 Th, and corners with 4 Mg (Mg–N–Mg 104 to 177°) and 3 Th. Through its 7 N, Th shares faces with 2 Th, edges with 7 Mg and 4 Th, and corners with 3 Mg and 4 Th.", "The relaxed crystal is itself among the listed phases, one built by analogy with a form of UNbN₂.", "No moments survive from a start with parallel spins.", "The band gap is indirect, from a point near k = (0, 0.45, 0) to Γ. The least direct gap lies at Γ. Here k is in the reciprocal axes of the conventional cell.", "At its size, the gap in r²SCAN is typically 20 to 40% too narrow, by our tests, and can be under half the real one."]}, "run_times": {"relaxation_and_ground_state": ["The learned potential PET-MAD, first guess at the structure, which DFT may not use (16 atoms): 10 s on 4 vCPUs (Intel Xeon).", "Our DFT code, r²SCAN single point, 4 runs (16 atoms): from 15 s (60 k-points) to 31 s (192 k-points) on 4 vCPUs (Intel Xeon), summing to 1.7 min.", "Our DFT code, r²SCAN relaxation (16 atoms, 80 k-points, 7 steps): 12 s on 16 vCPUs (Intel Xeon).", "Our DFT code, r²SCAN single point with band energies (16 atoms, 96 k-points, bands at 135 k-points): 6 s on 16 vCPUs (AMD EPYC).", "Our DFT code, r²SCAN single point with band energies, 2 runs (16 atoms, 96 k-points): 22 s (bands at 7 k-points) and 23 s (bands at 11 k-points) on 4 vCPUs (Intel Xeon).", "Our DFT code, r²SCAN+SOC single point with band energies (16 atoms, 60 k-points, bands at 15 k-points): 8 s on 16 vCPUs (AMD EPYC).", "Together these used 18 vCPU-minutes."]}}